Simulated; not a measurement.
{"formula": "ZnFeIrO6", "space_group": "P-31c", "property": "band gap and magnetic moments under pressure", "method": {"name": "r²SCAN+U (U = 2.5 eV on Fe), from cells of slightly less and more volume with the shape and atoms relaxed, at 0 K", "program": "dft", "known_error": "In our tests of r²SCAN on nine mostly stiff crystals without moments, the gap's dE/d ln V was on average 1.0 eV from the measured one and its dE/dP 7 meV per GPa, though a soft crystal's error per GPa can be many times that, and those tests say nothing of a magnet's slopes."}, "notes": ["The slopes leave out spin–orbit coupling, which can change them.", "The remaining notes are on the crystal's structure and ground state.", "The magnetic orders were compared without spin–orbit coupling, which is strong on Ir, and can change which is lowest.", "r²SCAN+U can choose the wrong magnetic order, or give one to a crystal that really has none."], "caution": "Some of these results are doubtful; see the notes after them.", "structure": {"cell": {"a": 5.008, "c": 8.799}, "sites": [["Zn", "2b", 0, 0, 0], ["Fe", "2c", "1/3", "2/3", 0.25], ["Ir", "2d", "2/3", "1/3", 0.25], ["O", "12i", 0.0035, 0.3527, 0.6318]], "relaxed_in": "r²SCAN+U (U = 2.5 eV on Fe)", "starting_structure": "a calculated one from the Alexandria database"}, "values": {"gap_slope_with_pressure_meV_per_GPa": -5.8, "gap_slope_with_log_volume_eV": 0.75, "least_direct_gap_slope_with_log_volume_eV": 0.75, "log_moment_slope_with_log_volume": 0.31, "hydrostatic_bulk_modulus_GPa": 131}, "ground_state": {"method": "r²SCAN+U", "program": "dft", "energy_above_hull_meV_per_atom": 120, "band_gap_eV": 0.27, "band_gap_with_spin_orbit_eV": 0.25, "magnetic_order": "antiferromagnetic", "kind_of_order_is_decided_in_this_method": false}, "notes_on_the_results": {"notes": ["With 1% less and more volume (steps of 0.01 in ln V), and the shape and atoms relaxed, in the same magnetic order, the pressure changes by +1.35 and −1.27 GPa, which is a bulk modulus of 131 GPa. Each 1% of volume changes a by 0.20% and c by 0.59%.", "The r²SCAN+U gap changes by −8 meV when squeezed and by +8 meV when stretched, so dE/d ln V is 0.75 eV and dE/dP is −5.8 meV per GPa.", "The least direct gap changes by −8 meV when squeezed and by +7 meV when stretched, so its dE/d ln V is 0.75 eV and its dE/dP is −5.7 meV per GPa.", "The integral of the spin density's size, which is 0.72 μB per atom, changes by −0.32% when squeezed and by +0.31% when stretched, so d ln m/d ln V is 0.31.", "A slope of under 1 eV in the volume is within the method's error, so even its sign is unsure.", "The remaining notes are on the crystal's structure and ground state.", "The magnetic order is undecided, since the states that were compared may fill their orbitals differently.", "In its magnetic order, a distortion strains the crystal by up to 1.7% and shifts atoms by up to 0.08 Å, which is averaged out in the structure that is given.", "The ground state's band edges weren't searched for again with spin–orbit coupling, so its gap with that may be too wide.", "The crystal has moments on Ir, which has no U, and in our tests on such compounds so narrow a gap in r²SCAN+U was typically a seventh of HSE06's."]}, "run_times": {"this_property": ["r²SCAN+U relaxation in a fixed cell, 7 runs (36 atoms, 90 k-points, spin-polarised): from 32 s (1 step) to 87 s (7 steps) on 16 vCPUs (AMD EPYC), summing to 7.7 min.", "r²SCAN+U single point with band energies, 3 runs (36 atoms, 90 k-points, bands at 134 k-points, spin-polarised): 64 to 82 s each on 16 vCPUs (AMD EPYC), summing to 3.7 min.", "Together these used 3.1 vCPU-hours."]}}